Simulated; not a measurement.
{"material": "amorphous Zn₄₂Ga₃₀Sn₁₄W₁₄ oxide", "nominal_atomic_percent": {"Ga": 11.67, "O": 61.09, "Sn": 5.45, "W": 5.45, "Zn": 16.34}, "how_its_cells_were_made": "The learned potential PET-MAD-S 1.6 cooled 6 melts of about 102 atoms (starting temperature 2800 to 3400 K) at 62 to 74 K/ps, with its pressure corrected to DFT's, to 45% of their starting temperature, and then to 300 K in a few ps. VASP, in r²SCAN+rVV10 without spin, then relaxed each glass's atoms and volume at 0 K. Springs kept the hot anions from pairing. So fast a quench leaves more disorder than a real glass has, and the composition may really crystallise or unmix.", "cell": "Number 2 of 6. One cell's values scatter about the glass's.", "atoms_in_the_cell": {"Ga": 12, "O": 63, "Sn": 5, "W": 6, "Zn": 17}, "structure": {"method": "A learned potential's quench, last relaxed in r²SCAN+rVV10 by our DFT code.", "cubic_cell_side_angstrom": 10.909, "positions_angstrom": {"Ga": [[5.05, 7.31, 4.0], [9.22, 9.5, 7.82], [3.52, 1.21, 7.4], [5.94, 1.71, 5.6], [1.98, 0.08, 2.5], [0.44, 5.99, 5.97], [4.49, 7.76, 6.84], [5.92, 8.97, 1.35], [8.18, 5.74, 3.09], [7.05, 10.5, 3.42], [9.22, 3.84, 8.77], [3.3, 4.21, 5.49]], "O": [[6.15, 3.69, 8.18], [4.55, 1.8, 10.81], [5.33, 8.63, 8.26], [5.32, 1.24, 2.35], [2.21, 0.26, 6.54], [8.75, 8.41, 9.24], [3.78, 8.44, 5.23], [7.09, 10.44, 1.53], [9.2, 5.38, 9.74], [0.31, 0.56, 3.21], [8.27, 1.1, 3.26], [1.81, 10.31, 0.73], [9.16, 5.59, 1.57], [7.8, 4.24, 4.12], [0.23, 9.69, 5.14], [0.56, 7.28, 4.7], [2.2, 5.6, 9.23], [5.31, 1.19, 7.23], [10.15, 1.91, 5.18], [10.31, 10.89, 7.4], [3.0, 0.85, 3.96], [2.85, 7.92, 10.37], [8.88, 7.05, 4.12], [0.33, 6.84, 10.62], [10.86, 3.25, 7.94], [4.89, 2.98, 4.71], [0.08, 3.87, 10.68], [3.12, 3.0, 6.99], [3.26, 0.17, 8.96], [2.34, 1.79, 1.58], [8.52, 2.18, 8.89], [6.38, 6.1, 2.87], [0.17, 6.53, 7.74], [2.58, 9.35, 3.07], [4.23, 4.09, 1.87], [9.82, 0.5, 0.83], [9.06, 8.04, 6.62], [0.56, 8.93, 9.14], [5.79, 8.93, 3.2], [7.23, 2.29, 0.59], [5.03, 5.22, 10.32], [6.42, 0.06, 9.9], [2.64, 7.88, 7.65], [6.02, 7.44, 5.68], [0.76, 0.73, 9.65], [5.92, 0.07, 4.78], [4.2, 5.58, 4.52], [2.59, 2.98, 9.72], [7.65, 2.15, 6.06], [3.98, 7.07, 2.23], [7.03, 6.43, 8.46], [2.39, 3.68, 3.9], [4.53, 9.9, 0.58], [10.49, 4.74, 4.91], [1.96, 5.1, 6.43], [8.77, 4.79, 7.16], [10.18, 3.06, 2.3], [10.27, 8.87, 2.59], [8.44, 9.73, 4.55], [7.7, 10.4, 7.18], [1.06, 5.33, 1.93], [6.42, 7.62, 0.3], [4.47, 5.83, 7.4]], "Sn": [[9.02, 3.55, 5.56], [1.77, 3.98, 8.18], [2.5, 1.12, 10.58], [3.77, 2.41, 2.95], [9.11, 6.65, 8.16]], "W": [[5.66, 5.28, 8.6], [9.94, 8.54, 4.24], [10.69, 5.38, 0.59], [9.81, 1.33, 2.39], [1.73, 7.4, 9.11], [6.1, 1.02, 0.6]], "Zn": [[10.25, 1.45, 8.69], [5.87, 4.55, 4.02], [8.87, 0.54, 5.87], [0.1, 10.09, 10.75], [0.81, 0.75, 5.34], [4.64, 9.85, 9.53], [1.94, 8.65, 4.81], [7.16, 8.87, 6.06], [1.31, 10.39, 8.05], [7.0, 1.09, 8.28], [6.83, 8.3, 9.47], [4.2, 10.16, 4.2], [0.56, 4.02, 3.42], [3.0, 5.46, 2.7], [5.42, 6.16, 1.14], [3.07, 8.64, 1.3], [3.9, 3.72, 0.01]]}}, "density": {"method": "The volume that VASP's r²SCAN+rVV10 gave after the learned potential's quench.", "known_error": "It was 4% from the measured density (root mean square) in 45 oxide glasses and dense films.", "g_per_cm3": 5.95}, "thermal_conductivity": {"method": "Calculated by the harmonic theory of Allen and Feldman, in r²SCAN+rVV10 without spin, by our plane-wave PAW DFT code. That relaxed the cell's atoms again at its volume, to 0.003 eV/Å, and found its force constants by perturbation theory, at 500 eV and Γ. They were interpolated to 4×4×4 wavevectors, with the long-ranged forces of the Born charges. A mode's diffusivity sums its couplings to the others by the heat flux, and we gave that sum's delta function a Gaussian's standard deviation of 0.98 meV, which is four spacings of the lower half of the modes. The modes have Bose–Einstein statistics, and the structure is frozen at every temperature. Anharmonicity, the long free paths of sound waves, any electrons' heat and a film's interfaces are left out.", "known_error": "It usually reads low, and it failed its check on films. For about 55 bulk oxide glasses at room temperature, it gave a median 0.8 of the measured value, and 0.65 to 1.1 for eight in ten. About a quarter of those were measured as diffusivities, which we multiplied by our own heat capacities. For 19 oxide and nitride films the median was 0.8 too, but that range was 0.5 to 1.6, and it predicted the changes between one laboratory's films no better than assuming none. In–Zn and In–Ga–Zn oxides read 0.45 to 0.75, and no oxide of Hf or Zr could be checked. Other temperatures are nearly unchecked, and the cold values can be much lower still, as Si₃N₄'s was at 100 K.", "cautions": ["Some of these results are doubtful; see the notes after them."], "at_300_k_w_per_m_k": 0.691, "along_x_y_and_z_at_300_k_w_per_m_k": [0.676, 0.703, 0.696], "by_temperature_w_per_m_k": {"100 K": 0.392, "150 K": 0.514, "200 K": 0.595, "250 K": 0.652, "300 K": 0.691, "400 K": 0.741, "500 K": 0.768, "600 K": 0.784}, "notes_on_the_results": {"cautions": ["In this cell, some interpolated modes away from Γ are imaginary, and are left out."]}}, "dielectric_response": {"method": "Perturbation theory in r²SCAN+rVV10 by our DFT code, on a shifted 2×2×2 mesh, with the ions' part from the harmonic modes at Γ. One soft mode can dominate that part in a cell.", "known_error": "These weren't themselves checked against measurements. In 356 oxide cells both constants were a median 2% above those of a method in VASP, whose static constant erred by about 25% against measured oxides. That one was 1.6 to 1.8 times too high for five of nine films with much La or Zr, and only 0.4 to 0.6 of the four highest measured constants, those of Nb₂O₅, SrTa₂O₆, LaLuO₃ and a bismuth borate.", "electronic_dielectric_constant": 3.84, "static_dielectric_constant": 14.8, "mean_born_charges_e": {"Ga": 3.03, "O": -1.97, "Sn": 4.03, "W": 5.04, "Zn": 2.21}}, "run_times": ["r²SCAN+rVV10 relaxation, perturbation theory with a field and Allen–Feldman sums in our DFT code (103 atoms): 609 s on 16 vCPUs (AMD EPYC)."]}